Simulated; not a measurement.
{"formula": "KTbCr2O8", "space_group": "P2_12_12_1", "property": "elastic stiffness", "method": {"name": "r²SCAN, from the stresses under strains of about 1% with the atoms relaxed, at 0 K", "program": "our DFT code", "known_error": "In our tests of r²SCAN on semiconductors and insulators without moments, the bulk modulus was typically 6% from the measured one (167 crystals), and the shear modulus 4%, mostly too high (57)."}, "notes": ["The constants are the independent ones, in Voigt's notation, with x along a and y in the plane of a and b.", "The first three moduli are a polycrystal's, as Hill's means of Reuss's and Voigt's bounds, and they give the sound speeds and the Debye temperature. The hydrostatic bulk modulus is a single crystal's, in the limit of zero pressure. The minimum conductivity is Cahill's estimate of what vibrations alone would carry in the same solid fully disordered, at high temperature, and isn't the crystal's.", "An elastically stable crystal can still have unstable vibrations.", "With 4f held in the core, any softening from those electrons' order or their response to a strain is left out. In our tests on 19 such crystals of trivalent lanthanides, eight of them elements, the bulk modulus was typically 4% from the measured one.", "The remaining notes are on the crystal's structure and ground state.", "Tb is calculated as trivalent, with its 4f electrons held in the core, so their moment and levels are left out. Its PAW file is pslibrary's, regenerated with an added f projector that was set by agreement with VASP.", "Tb's filled 4f level can really lie above the anions' bands, and narrow the gap greatly.", "The gap in r²SCAN is usually too narrow, unless a real 4f level lies inside it."], "values": {"bulk_modulus_GPa": 36.0, "shear_modulus_GPa": 21.3, "young_modulus_GPa": 53.4, "poisson_ratio": 0.25, "elastically_stable": true, "elastic_constants_GPa": {"C11": 56.9, "C12": 21.0, "C13": 20.0, "C22": 54.3, "C23": 28.3, "C33": 79.9, "C44": 24.3, "C55": 19.9, "C66": 23.5}, "density_g_per_cm3": 4.04, "hydrostatic_bulk_modulus_GPa": 35.5, "bulk_modulus_bounds_GPa": [35.5, 36.6], "shear_modulus_bounds_GPa": [21.0, 21.7], "universal_anisotropy_index": 0.2, "bulk_over_shear_modulus": 1.69, "young_moduli_along_x_y_z_GPa": [47.5, 40.5, 63.5], "linear_compressibilities_along_x_y_z_per_TPa": [11.5, 11.0, 5.75], "longitudinal_sound_speed_km_per_s": 3.99, "transverse_sound_speed_km_per_s": 2.3, "mean_sound_speed_km_per_s": 2.55, "debye_temperature_K": 310, "minimum_lattice_thermal_conductivity_W_per_m_K": 0.8}, "structure": {"cell": {"a": 5.663, "b": 9.164, "c": 13.611}, "sites": [["K", "4a", 0.211, 0.1014, 0.0963], ["Tb", "4a", 0.2208, 0.4559, 0.6422], ["Cr", "4a", 0.2272, 0.3183, 0.3823], ["Cr", "4a", 0.2315, 0.1519, 0.8412], ["O", "4a", 0, 0.1607, 0.9148], ["O", "4a", 0.025, 0.1938, 0.3975], ["O", "4a", 0.0106, 0.7552, 0.8896], ["O", "4a", 0.0313, 0.8825, 0.4073], ["O", "4a", 0.1645, 0.0134, 0.7713], ["O", "4a", 0.1896, 0.3915, 0.2734], ["O", "4a", 0.1972, 0.4446, 0.467], ["O", "4a", 0.2372, 0.6942, 0.2818]], "relaxed_in": "r²SCAN", "starting_structure": "a calculated one from the Materials Project"}, "ground_state": {"method": "r²SCAN", "program": "our DFT code", "energy_above_hull_meV_per_atom": 0, "magnetic_order_without_4f_moments": "none"}, "run_times": {"this_property": ["Our DFT code, r²SCAN relaxation in a fixed cell for the elastic constants, 7 runs (48 atoms, 36 k-points): from 41 s (2 steps) to 2.5 min (6 steps) on 16 vCPUs (Intel Xeon), summing to 12 min."]}}